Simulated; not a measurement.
{"defect": "a dangling bond on N, backed by two Si", "passivant": "S in place of the N", "place": "5.4 Å into the amorphous Si₃N₄ from interface 1, the Ga face, (0001), of GaN under Si₃N₄", "stack": "Si₃N₄ on the polar faces of GaN", "series": ["one dangling bond's passivants (at H182, a dangling bond on N, backed by two Si) in a stack of Si₃N₄ on the polar faces of GaN, by the passivant", "S in place of the N on the dangling bonds in a stack of Si₃N₄ on the polar faces of GaN"], "model": "The clean cell has 292 atoms and is 11.5 × 11.5 Å in the plane. It repeats 12 Å of GaN and 11 Å of amorphous Si₃N₄, with no vacuum. In the plane the GaN has r²SCAN's lattice constant (a = 3.184 Å). The film is one small network of about 3.0 g/cm³, which stands in for the glass. 10% of its atoms are H, which its band edges and permittivity leave out. Interface 1 has 13 Ga–N bonds to the film. Interface 2 has seven N–Si bonds to the film, with three threefold N atoms left unbonded to it. Both faces' bonding was chosen by counting electrons, to fill every bond and to offset the crystal's polarisation. In r²SCAN the highest filled level, which lies mostly on N in the film, is 0.4 eV over the channel's valence edge. The cell has one twofold N atom, five fourfold N atoms and one fivefold Si atom. The cell is one of 48 networks that were annealed by switching bonds under a model of springs, with 21 H atoms on chosen sorts of site. The learned potential PET-MAD relaxed the lowest, and r²SCAN chose among eight for a low energy, a clean gap, a small field in the channel and a usual density. The cell was aged until 47 anneals and pushes with PET-MAD proposed nothing that r²SCAN put 0.01 eV lower. r²SCAN then relaxed its atoms and its period. A real interface has many local structures, and this is only one.", "method": "Plane-wave PAW DFT in our DFT code, with waves that fade out about a cutoff of 510 eV and end at 561, the one k-point (¼, ¼, ¼) and 0.01 eV of Gaussian smearing. The meta-GGA r²SCAN and the screened hybrid HSE06 each relaxed all the atoms, at a fixed lattice. The learned potential PET-MAD, which knows no charge, relaxed 11 starts of the bare defect and 15 with the passivant, and proposed their forms. Rough neutral single points, and then the relaxed states' orbitals, suggested which charges could be stable with the Fermi level between about 0.1 and 4.8 eV on HSE06's scale below. No charge past ±4 was tried, nor past ±2 in a cell that differs from the clean one only by an O atom or an added H. r²SCAN relaxed the likeliest forms, and any that were built by rule, with the charge +1, 0 or −1 when bare and +4, +3, +2, +1 or 0 with the passivant. HSE06 relaxed the lowest of them, and further starts. Each charge's lowest state was then solved again with a free spin and a search for lower electronic states. A charge counts only if it stays at the defect, and its periodic images are removed by this study's own solution of Komsa and Pasquarello's model for layered dielectrics. The single points are only of the charges that HSE06 holds. So small a cell can't show a shallow level. A layer's band edges are calculated apart, in the same functional on a k-mesh, and lined up by the potential at its inner atoms. They are the bulk material's, and lack a thin layer's confinement, though a monolayer's are those of the lone sheet. A crystal's have r²SCAN's shift from spin–orbit coupling, which nothing else has, and a glass's lie in the tails of its bands. No energy has vibrations or temperature.", "known_errors": "Against 10 measured activation energies of H₂'s reaction with dangling bonds and of the H's loss, with zero-point terms, HSE06 was 0.35 eV off on average (16% of their size). That missed our marks, but beat predicting no change between like cases. The others' mean misses were: HISS 0.36 eV (17%), r²SCAN 0.39 eV (18%). At the Si and Ge of a channel, its barriers counted from H₂ in the gas were on average 0.33 eV too low (21%), and its energies to free an H atom 0.48 eV too high (18%). Some of the measured barriers count from H₂ dissolved in the oxide, which could move that first error by 0.1 eV (6%) either way. Those are all in Si, SiGe, SiC or SiO₂, and no other material's, passivant's or step's energy was checked. r²SCAN's anharmonic X–H stretches were on average 2.6% from 12 measured ones, some of them on free surfaces. That failed our check, as it did no better between like cases than predicting no change. Against 10 measured levels of dangling bonds at Si and SiC under SiO₂, HSE06 was 0.58 eV off on average (28% of the gap). That failed our check, as it did no better between like cases than predicting no change. On Si its +1/0 levels were on average 0.31 eV too low (28%), and its 0/−1 levels 0.13 eV too high (12%). On SiC those of a C adatom over a second-layer C, which may not be the measured centre, were 2.01 eV too high (62%). On the hollow site, which was tried afterwards, its +1/0 level was 0.43 eV too low (13%), and its 0/−1 level 0.92 eV too high (28%). Against 46 measured levels of main-group defects in bulk crystals, placed in the middle of such stacks' channels, HSE06 gave a value for 43, and was 0.13 eV off on average (7% of the gap). That missed our marks, but beat predicting no change between like cases. Against 24 measured levels of transition metals placed likewise, HSE06 was 0.18 eV off on average (13% of the gap). That passed our check. Against 9 measured levels in insulators, which are less surely assigned, HSE06 gave a value for 7, and was 0.54 eV off on average (8% of the insulator's calculated gap), mostly too low. That missed our marks, but beat predicting no change between like cases. Against 36 measured valence offsets at insulators, HSE06 was 0.73 eV off on average (36% of their size), mostly too low. That missed our marks, but beat predicting no change between like cases. HSE06's isotropic hyperfine couplings were a median of 22% from 9 measured ones. That missed our marks, but beat predicting no change between like cases. This stack's HSE06 barrier for holes from amorphous Si₃N₄ into GaN, at its (0001) face, is 0.10 eV (23%) over the median of 4 laboratories' measurements, which span 1.6 eV. This stack's HSE06 barrier for holes from GaN into amorphous Si₃N₄, at its (000-1) face, is 0.51 eV (11% of the latter layer's calculated gap) under the median of 2 laboratories' measurements. At the nitride's K centre (a dangling bond on Si with three N behind it), HSE06 had the neutral's spin on that Si, as measured, at 6 of 6 sites, and the measured negative U at 2 of 6 sites (with no value at 1). The mean of its two levels was 1.22 eV too low (27% of the gap). This is no independent check. A 4×4 k-mesh moved r²SCAN's formation energies of seven defects by up to 0.03 eV (about 1%) in a stack on Si that is 12 Å wide, and a Si vacancy's by 0.18 eV (about 5%) in one of 11 Å. The search for forms had one round unless the method says two, and it can miss a lower one, above all in a glass. After one round, a harder search put some charge over 0.1 eV lower in r²SCAN in 18 of 70 random defects, by 0.55 eV on average (19% of those formation energies) and up to 1.3. After two, a third round did so in 8 of 50 others, by 0.47 eV on average (23% of those formation energies) and up to 1.0. A state with fewer than two unpaired electrons had our DFT code's light search for lower electronic states, and its standard one lowered none of 180 such states. In 139 defects, VASP's r²SCAN levels on the same structures differed by 0.02 eV on average (0.8% of the first layer's HSE06 gap). In 73 cases drawn at random, a wider search from another seed found a passivated form over 0.1 eV lower in r²SCAN for 21, by up to 3.44 eV (74% of its binding energy). In 69 cases, VASP's r²SCAN binding energy on the same structures differed by 0.03 eV on average (0.5%).", "notes": ["In HSE06 the valence band of amorphous Si₃N₄ reaches into the gap of GaN, to 0.37 eV, so a level or a Fermi level under that lies in that band.", "Bare: The defect may have further levels in its own layer's wider gap, since a charge whose orbital lies in the bands of GaN can't be kept on it here.", "With the passivant: The defect may have further levels in its own layer's wider gap, since a charge whose orbital lies in the bands of GaN can't be kept on it here.", "With the passivant: A level within about 1 eV of an edge of amorphous Si₃N₄ may be that of a carrier which the glass traps by itself, beside the defect."], "conventions": "Edges, levels and orbitals count from each functional's own valence edge of GaN, where that layer comes nearest to the bare defect. A built-in field makes that edge vary with depth, which moves any energy that changes the charge. A binding energy is what it takes to remove the passivant, and a reaction energy is negative where passivation gives energy off. A solid element has its r²SCAN structure, a dense k-mesh, and no spin unless it's Cr, Mn, Fe, Co or Ni. An energy at an edge or at mid-gap has the Fermi level there in GaN, and each defect in its lowest held charge. Atoms keep their numbers in the clean stack, added ones follow those, and z runs across the layers. Each near atom is at its periodic image nearest the defect, so a bond may cross the cell's edge. An IAO charge is an atom's charge in our DFT code's intrinsic atomic orbitals.", "band_edges_eV": {"HSE06": {"GaN": {"valence": 0.0, "conduction": 3.21}, "amorphous Si₃N₄": {"valence": 0.37, "conduction": 4.82}}, "HISS": {"GaN": {"valence": 0.0, "conduction": 4.06}, "amorphous Si₃N₄": {"valence": 0.3, "conduction": 5.57}}, "TASK": {"GaN": {"valence": 0.0, "conduction": 3.11}, "amorphous Si₃N₄": {"valence": 0.44, "conduction": 4.95}}, "r²SCAN": {"GaN": {"valence": 0.0, "conduction": 2.36}, "amorphous Si₃N₄": {"valence": 0.46, "conduction": 4.01}}, "G₀W₀ from HSE06, in the bulk crystal, on HSE06's scale, with no like correction to the defect's levels": {"known_error": "G₀W₀'s edges aren't shown to be better than the hybrids'. It has no vertex terms or vibrations, its gap of Si is 1.41 eV, or 26% over the 1.12 measured at room temperature, and a start from r²SCAN made seven crystals' gaps 6 to 15% narrower.", "GaN": {"valence": -0.8, "conduction": 3.11}}}, "reaction_energy_at_mid-gap_eV": {"exchanging atoms with orthorhombic S₈ and N₂ molecules": {"HSE06": -0.71, "HISS": -0.82, "r²SCAN": -0.42}}, "effect on the gap of GaN": {"bare, it has a deep level in the gap; with the passivant, it has a deep level in the gap": ["HSE06", "HISS", "TASK", "r²SCAN"]}, "lowest_held_charges_as_the_Fermi_level_rises_through_that_gap": {"bare": {"HSE06": ["+1", "0", "−1"], "HISS": ["+1", "0", "−1"], "TASK": ["+1", "0", "−1"], "r²SCAN": ["+1", "0", "−1"]}, "passivated": {"HSE06": ["+1", "0"], "HISS": ["+1", "0"], "TASK": ["+1", "0"], "r²SCAN": ["+1", "0"]}}, "charge_transition_levels_eV": {"bare": {"+1/0": {"HSE06": 1.6, "HISS": 1.91, "TASK": 0.82, "r²SCAN": 0.81}, "0/−1": {"HSE06": 1.8, "HISS": 2.21, "TASK": 1.33, "r²SCAN": 1.35}}, "passivated": {"+1/0": {"HSE06": 0.61, "HISS": 0.79, "TASK": 0.24, "r²SCAN": 0.34}}}, "agreement_of_the_functionals": {"all_give_the_reaction_with_the_elements_one_sign": true}, "bare_at_mid-gap_in_HSE06": [{"charge": "0", "net_spin_moment_mu_B": 1, "atoms": [{"atom": "N181", "bonds_angstrom": {"Si232": 1.685, "Si203": 1.685}, "bond_angles_degrees": [140.0], "iao_charge": -0.89, "iao_charge_in_the_clean_stack": -1.04}], "largest_move_of_a_host_atom_angstrom": {"within 5 Å": 0.13, "beyond": 0.02}, "hirshfeld_spins": {"N181": 0.59, "N281": 0.2}, "hyperfine_couplings_MHz": [{"atom": "N181", "isotope": "N-14", "isotropic": 29.6, "principal_values": [-4.2, -2.8, 95.7]}, {"atom": "Si203", "isotope": "Si-29", "isotropic": 35.7, "principal_values": [31.1, 37.0, 39.1]}, {"atom": "N281", "isotope": "N-14", "isotropic": 8.4, "principal_values": [-5.1, -5.0, 35.4]}, {"atom": "Si232", "isotope": "Si-29", "isotropic": 16.9, "principal_values": [11.9, 19.2, 19.7]}], "localised_orbitals": [{"eV": 2.62, "spin": "down", "filling": 0.0, "share_on_the_near_atoms": 0.9, "largest_shares": {"N181": 0.55, "N281": 0.19}}], "included_correction_for_periodic_images_eV": 0.0}], "passivated_in_HSE06": [{"charge": "+1", "net_spin_moment_mu_B": 1, "atoms": [{"atom": "S293", "bonds_angstrom": {"Si232": 2.12, "Si203": 2.132}, "bond_angles_degrees": [115.4], "iao_charge": -0.29}, {"atom": "N281", "bonds_angstrom": {"Si203": 1.66, "Si191": 1.758, "Si193": 1.783}, "bond_angles_degrees": [113.1, 117.0, 128.9], "iao_charge": -1.01, "iao_charge_in_the_clean_stack": -1.16}], "new_bonds_angstrom": {"Si203–S293": 2.13, "Si232–S293": 2.12}, "largest_move_of_a_host_atom_angstrom": {"within 5 Å": 0.33, "beyond": 0.11}, "hirshfeld_spins": {"S293": 0.28, "N281": 0.27, "N292": 0.11, "N261": 0.1}, "hyperfine_couplings_MHz": [{"atom": "S293", "isotope": "S-33", "isotropic": 33.0, "principal_values": [-4.2, -2.8, 105.9]}, {"atom": "N281", "isotope": "N-14", "isotropic": 11.2, "principal_values": [-6.5, -6.5, 46.7]}, {"atom": "Si203", "isotope": "Si-29", "isotropic": 28.3, "principal_values": [21.8, 30.3, 32.9]}, {"atom": "N292", "isotope": "N-14", "isotropic": 17.1, "principal_values": [10.4, 10.4, 30.5]}], "localised_orbitals": [{"eV": 1.02, "spin": "down", "filling": 0.0, "share_on_the_near_atoms": 0.77, "largest_shares": {"S293": 0.27, "N281": 0.25, "N292": 0.1, "N261": 0.09}}], "included_correction_for_periodic_images_eV": 0.11}, {"charge": "0", "net_spin_moment_mu_B": 0, "atoms": [{"atom": "S293", "bonds_angstrom": {"Si203": 2.077, "Si232": 2.127}, "bond_angles_degrees": [108.6], "iao_charge": -0.44}], "new_bonds_angstrom": {"Si203–S293": 2.08, "Si232–S293": 2.13}, "largest_move_of_a_host_atom_angstrom": {"within 5 Å": 0.23, "beyond": 0.07}, "localised_orbitals": [{"eV": 0.4, "spin": "both", "filling": 1.0, "share_on_the_near_atoms": 0.76, "largest_shares": {"S293": 0.41, "N268": 0.1, "N277": 0.08}}], "included_correction_for_periodic_images_eV": 0.0, "near_atoms_angstrom": {"S293": [0.0, 0.0, 0.0], "Si203": [0.39, 0.26, -2.02], "Si232": [-0.02, 1.91, 0.94], "N292": [-0.54, -0.52, 2.57], "N250": [1.09, 1.48, 2.14], "N285": [-1.04, -2.39, -1.28], "N291": [-1.17, -0.09, -2.69], "N277": [-2.89, -0.54, -0.15], "N281": [0.61, 1.88, -2.22], "Si220": [1.1, -0.1, 2.78], "N241": [2.03, -0.37, -2.31], "N268": [2.32, -0.88, 1.92], "Si205": [0.24, -3.12, -0.52], "Si191": [1.8, 2.45, -1.1], "N258": [-1.41, 2.2, 1.91], "N283": [0.78, 3.14, 0.12], "N177": [2.98, 1.49, -0.37]}}], "charges_tried_and_not_held_with_the_passivant": {"HSE06": {"+2": "the charge or a change of bonds went elsewhere in the stack"}, "r²SCAN": {"+4": "a hole lay in the stack's own filled states, wholly or in part", "+3": "the charge or a change of bonds went elsewhere in the stack", "+2": "the charge or a change of bonds went elsewhere in the stack"}}, "run_times": ["r²SCAN relaxation in our DFT code, 8 runs (291 to 292 atoms): 60 to 963 s each on 16 vCPUs (AMD EPYC, Intel Xeon).", "search of the defect's forms with the learned potential PET-MAD, 2 runs (291 atoms): 223 to 275 s each on 16 vCPUs (AMD EPYC, Intel Xeon).", "r²SCAN single point with a search for lower states in our DFT code, 4 runs (291 to 292 atoms): 124 to 318 s each on 16 vCPUs (AMD EPYC, Intel Xeon).", "r²SCAN rough single points on the proposed forms in our DFT code, 3 runs (291 atoms): 83 to 227 s each on 16 vCPUs (AMD EPYC, Intel Xeon).", "HSE06 relaxation in our DFT code (292 atoms): 520 s on 16 vCPUs (AMD EPYC).", "HSE06 single point with a search for lower states in our DFT code, 4 runs (291 to 292 atoms): 599 to 2,573 s each on 32 vCPUs (AMD EPYC, Intel Xeon).", "HSE06 relaxation in our DFT code, 6 runs (291 atoms): 18 to 69 s each on one H100.", "HISS single point with a search for lower states in our DFT code, 5 runs (291 atoms): 53 to 89 s each on one H100.", "HISS single point with a search for lower states in our DFT code (292 atoms): 620 s on 32 vCPUs (AMD EPYC).", "TASK single point with a search for lower states in our DFT code, 5 runs (291 atoms): 14 to 18 s each on one H100.", "TASK single point with a search for lower states in our DFT code (292 atoms): 135 s on 16 vCPUs (AMD EPYC).", "r²SCAN relaxation in our DFT code, 9 runs (291 atoms): 12 to 38 s each on one H100.", "r²SCAN single point with a search for lower states in our DFT code, 2 runs (291 atoms): 12 to 19 s each on one H100.", "HSE06 single point with a search for lower states in our DFT code, 2 runs (291 atoms): 38 to 50 s each on one H100."]}